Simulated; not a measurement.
{"formula": "Cu2SO4", "space_group": "C2/c", "property": "electronic permittivity and Born charges", "method": {"name": "HSE06 perturbation theory, with the ions held, on the structure from r²SCAN", "program": "dft", "known_error": "In our tests of HSE06 on 19 crystals without moments, the electronic permittivity was typically 2% from the measured one, and at worst 35% too low."}, "notes": ["The indices and the reflectance, at normal incidence, hold well below the gap and above the vibrations, and the polarisability is by Clausius and Mossotti's relation. A single permittivity is a mean over directions, and the single index and the reflectance follow from the mean electronic permittivity. The principal indices are listed lowest first, and the birefringence is their spread.", "Tensors have x along a and y in the plane of a and b, and a Born tensor is that of the atom at its site's listed position, with a row for each direction of the field. An element's sites are numbered in the structure's order.", "The structure's stability wasn't tested in HSE06.", "The remaining notes are on the crystal's structure and ground state.", "r²SCAN binds monovalent Cu in oxides too weakly against divalent Cu and the metal, by about 0.1 eV for each Cu atom in our test against measurement. So it makes Cu₂O unstable against CuO and Cu, though the real one is stable.", "r²SCAN puts Cu's and Ag's filled d levels too high, so such a compound's gap is typically 0.8 to 1.5 eV too narrow, and can close."], "structure": {"cell": {"a": 9.125, "b": 4.644, "c": 9.672, "beta": 117.71}, "sites": [["Cu", "8f", 0.2298, 0.047, 0.083], ["S", "4e", 0, 0.9446, 0.25], ["O", "8f", 0.0783, 0.1337, 0.39], ["O", "8f", 0.1266, 0.238, 0.7353]], "relaxed_in": "r²SCAN", "starting_structure": "a calculated one from the Open Quantum Materials Database"}, "values": {"electronic_permittivity": 2.95, "refractive_index": 1.72, "principal_refractive_indices": [1.691, 1.705, 1.755], "birefringence": 0.063, "reflectance_below_the_gap": 0.07, "electronic_polarisability_Å3_per_formula_unit": 8.53, "electronic_permittivity_tensor": [[2.91, 0, 0.03], [0, 2.86, 0], [0.03, 0, 3.07]], "born_charges_e": [{"site": "Cu", "mean": 1.12, "tensor": [[1.05, 0.18, 0.02], [0.05, 1.08, 0.12], [0.02, 0.02, 1.23]]}, {"site": "S", "mean": 3.47, "tensor": [[3.72, 0, 0.5], [0, 2.84, 0], [0.59, 0, 3.86]]}, {"site": "O1", "mean": -1.42, "tensor": [[-1.06, -0.07, -0.32], [-0.11, -1.3, -0.32], [-0.24, -0.56, -1.9]]}, {"site": "O2", "mean": -1.44, "tensor": [[-1.85, -0.49, 0.05], [-0.43, -1.2, -0.18], [-0.07, -0.3, -1.26]]}]}, "ground_state": {"method": "r²SCAN", "program": "dft", "energy_above_hull_meV_per_atom": 101, "magnetic_order": "none"}, "notes_on_the_results": {"notes": ["The remaining notes are on the crystal's structure and ground state.", "Another structure of this formula, one from the Materials Project in space group Fddd, lies 27 meV per atom below the crystal."]}, "run_times": {"this_property": ["HSE06 single point (14 atoms, 30 k-points): 20 s on 16 vCPUs (Intel Xeon).", "HSE06 DFPT permittivity and Born charges with their ground state (14 atoms, 30 k-points, further k-points of its own for the field's response): 2.1 min on 16 vCPUs (Intel Xeon).", "Together these used 39 vCPU-minutes."]}}